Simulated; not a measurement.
{"formula": "Sr2Ag4Sn3Bi", "space_group": "P-4m2", "property": "electric field gradients and quadrupole couplings", "method": {"name": "r²SCAN", "program": "dft", "known_error": "In our tests on 74 crystals, 83 quadrupole couplings of various elements lay typically 10% from the measured ones, and within 25% four times in five, though small ones can be far off."}, "notes": ["The gradients are for atoms at rest. Vzz is the tensor's principal value of largest size. A coupling is the size of eQVzz/h, for the isotope's tabulated quadrupole moment Q (Stone, IAEA, INDC(NDS)-0833, 2021, and for Bi arXiv:2503.19488). A site's number counts its element's sites in the structure's order. The gradients are calculated with harder PAW data than usual, which can change the gradients at elements other than Bi by about a tenth.", "Spin–orbit coupling is left out, which can move the gradients at and beside Sn and Bi. In our tests it moved some heavy elements' by next to nothing, and Bi's in Bi₂Se₃ by over half.", "The remaining notes are on the crystal's structure and ground state.", "r²SCAN puts grey tin, the reference for Sn, about 0.1 eV per atom too far below white tin, the metal (against the real difference in Mehl et al., arXiv:2010.07168). So a metal's formation energy can be about 0.1 eV too high for each Sn atom, as our fit to measured intermetallics also finds, with a wide scatter. That changes its energy above the hull only where elemental Sn is a competing phase."], "caution": "Some of these results are doubtful; see the notes after them.", "values": {"sites": {"Sr": {"Vzz_1e21_V_per_m2": 1.9, "asymmetry": 0.3, "isotope": "87Sr", "quadrupole_coupling_size_MHz": 14.0, "highest_NQR_line_MHz": 2.31}, "Ag1": {"Vzz_1e21_V_per_m2": -0.76, "asymmetry": 0.0}, "Ag2": {"Vzz_1e21_V_per_m2": -0.62, "asymmetry": 0.0}, "Ag3": {"Vzz_1e21_V_per_m2": -3.88, "asymmetry": 0.19}, "Sn1": {"Vzz_1e21_V_per_m2": -15.6, "asymmetry": 0.0}, "Sn2": {"Vzz_1e21_V_per_m2": null}, "Bi": {"Vzz_1e21_V_per_m2": -36.2, "asymmetry": 0.0, "Vzz_axis": "along c", "isotope": "209Bi", "quadrupole_coupling_size_MHz": 369, "highest_NQR_line_MHz": 61.6}}}, "structure": {"cell": {"a": 4.742, "c": 11.699}, "sites": [["Sr", "2g", 0, 0.5, 0.2351], ["Ag", "1a", 0, 0, 0], ["Ag", "1b", 0.5, 0.5, 0], ["Ag", "2g", 0, 0.5, 0.6445], ["Sn", "1c", 0.5, 0.5, 0.5], ["Sn", "2g", 0, 0.5, 0.8742], ["Bi", "1d", 0, 0, 0.5]], "relaxed_in": "r²SCAN", "starting_structure": "a calculated one from the Alexandria database"}, "ground_state": {"method": "r²SCAN", "program": "dft", "energy_above_hull_meV_per_atom": 55, "magnetic_order": "none"}, "notes_on_the_results": {"notes": ["In 10²¹ V/m², Vzz comes out as +1.07 (asymmetry 0.52) at Sn2. That isn't given as a value, since it changes much with the k-points.", "By Löwdin's projections, Bi's p orbital along the axis of Vzz holds 1.32 electrons, and the two across it 1.07 each on average. These counts move charge from anions to cations, so they compare only between sites with like neighbours, and to about 0.03 electron. In our tests such counts followed large changes of a gradient, but not always those of about 10%.", "At Sr, Ag1, Ag2, Ag3 and Sn1, a coarser mesh of k-points may change the gradient by up to a quarter, or by 0.04 × 10²¹ V/m² where it is small."]}, "run_times": {"this_property": ["r²SCAN single point with electric field gradients, 2 runs (10 atoms, 800 eV cutoff): 46 s (726 k-points) and 77 s (1,440 k-points) on 16 vCPUs (AMD EPYC).", "r²SCAN single point (10 atoms, 384 k-points): 48 s on 4 vCPUs (AMD EPYC).", "Together these used 36 vCPU-minutes."]}}